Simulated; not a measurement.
{"formula": "MnSnF4", "space_group": "P-1", "property": "infrared spectrum", "method": {"name": "r²SCAN+U (U = 1.7 eV on Mn), from the harmonic vibrations at Γ and the Born charges, with those charges from Berry phases, and with the electronic permittivity in HSE06", "program": "dft", "known_error": "In our tests of r²SCAN on 200 measured infrared and Raman lines of 41 crystals, half of the frequencies were within 1.6% and nine in ten within 7%, soft ones worst, but no intensity was compared with a measurement; none of those tests was on a magnet."}, "notes": ["In our tests HSE06's electronic permittivity was 5% below the measured one in MnO, and 7 to 25% below PBEsol+U's in four oxides.", "By symmetry, the optical modes are 15Ag, seen in Raman spectra alone; and 18Au, seen in infrared spectra alone.", "Only a few kinds of bond are examined in naming a mode's motion, so it may also stretch others.", "The lines are at their harmonic, transverse frequencies. Stability away from Γ wasn't calculated. Intensities are areas, averaged over directions and for a mole of the formula as it's written. A relative one has the largest as 100, and is null where symmetry forbids the line. Only the main shares of the kinetic energy are given.", "The values leave out spin–orbit coupling.", "The remaining notes are on the crystal's structure and ground state.", "In our tests on five chlorides and bromides, the gap in r²SCAN with a U was up to 1.5 eV too narrow. We have tested no fluoride, whose gap may be several eV too narrow.", "r²SCAN+U can choose the wrong magnetic order, or give one to a crystal that really has none."], "caution": "Some of these results are doubtful; see the notes after them.", "structure": {"cell": {"a": 5.192, "b": 5.552, "c": 6.847, "alpha": 71.22, "beta": 70.49, "gamma": 89.35}, "sites": [["Mn", "1a", 0, 0, 0], ["Mn", "1e", 0.5, 0.5, 0], ["Sn", "2i", 0.2253, 0.7336, 0.5615], ["F", "2i", 0.0246, 0.9883, 0.3095], ["F", "2i", 0.173, 0.4597, 0.3108], ["F", "2i", 0.2303, 0.3664, 0.8691], ["F", "2i", 0.3569, 0.8411, 0.8656]], "relaxed_in": "r²SCAN+U (U = 1.7 eV on Mn)", "starting_structure": "a calculated one from the Alexandria database"}, "values": {"infrared_active_lines": 18, "strongest_line_cm-1": 380, "its_intensity_km_per_mol": 309, "total_intensity_km_per_mol": 1943, "highest_polar_longitudinal_frequency_cm-1": 497, "lines": [{"frequency_cm-1": 33, "symmetry": "Au", "relative_intensity": 71, "raman_active": false, "kinetic_energy": "F 62%, Sn 30%"}, {"frequency_cm-1": 52, "symmetry": "Ag", "relative_intensity": null, "raman_active": true, "kinetic_energy": "Sn 87%"}, {"frequency_cm-1": 66, "symmetry": "Au", "relative_intensity": 36, "raman_active": false, "kinetic_energy": "Sn 45%, Mn 31%, F 24%"}, {"frequency_cm-1": 85, "symmetry": "Ag", "relative_intensity": null, "raman_active": true, "kinetic_energy": "F 73%, Sn 27%"}, {"frequency_cm-1": 92, "symmetry": "Au", "relative_intensity": 27, "raman_active": false, "kinetic_energy": "F 77%, Mn 21%"}, {"frequency_cm-1": 112, "symmetry": "Ag", "relative_intensity": null, "raman_active": true, "kinetic_energy": "F 51%, Sn 49%"}, {"frequency_cm-1": 116, "symmetry": "Au", "relative_intensity": 17, "raman_active": false, "kinetic_energy": "F 63%, Mn 32%"}, {"frequency_cm-1": 119, "symmetry": "Au", "relative_intensity": 29, "raman_active": false, "kinetic_energy": "F 39%, Mn 36%, Sn 25%"}, {"frequency_cm-1": 126, "symmetry": "Ag", "relative_intensity": null, "raman_active": true, "kinetic_energy": "Sn 62%, F 38%"}, {"frequency_cm-1": 130, "symmetry": "Ag", "relative_intensity": null, "raman_active": true, "kinetic_energy": "F 82%, Sn 18%"}, {"frequency_cm-1": 156, "symmetry": "Au", "relative_intensity": 17, "raman_active": false, "kinetic_energy": "F 82%"}, {"frequency_cm-1": 161, "symmetry": "Ag", "relative_intensity": null, "raman_active": true, "kinetic_energy": "F 90%"}, {"frequency_cm-1": 171, "symmetry": "Au", "relative_intensity": 8, "raman_active": false, "kinetic_energy": "Mn 49%, F 46%"}, {"frequency_cm-1": 181, "symmetry": "Ag", "relative_intensity": null, "raman_active": true, "kinetic_energy": "F 84%, Sn 16%"}, {"frequency_cm-1": 185, "symmetry": "Au", "relative_intensity": 25, "raman_active": false, "kinetic_energy": "F 52%, Mn 46%"}, {"frequency_cm-1": 210, "symmetry": "Au", "relative_intensity": 78, "raman_active": false, "kinetic_energy": "F 64%, Mn 36%"}, {"frequency_cm-1": 215, "symmetry": "Ag", "relative_intensity": null, "raman_active": true, "kinetic_energy": "F 92%"}, {"frequency_cm-1": 220, "symmetry": "Au", "relative_intensity": 15, "raman_active": false, "kinetic_energy": "Mn 51%, F 39%"}, {"frequency_cm-1": 233, "symmetry": "Au", "relative_intensity": 16, "raman_active": false, "kinetic_energy": "F 59%, Mn 34%"}, {"frequency_cm-1": 238, "symmetry": "Ag", "relative_intensity": null, "raman_active": true, "kinetic_energy": "F 97%"}, {"frequency_cm-1": 250, "symmetry": "Ag", "relative_intensity": null, "raman_active": true, "kinetic_energy": "F 93%", "motion": "stretches Sn–F"}, {"frequency_cm-1": 253, "symmetry": "Au", "relative_intensity": 44, "raman_active": false, "kinetic_energy": "Mn 57%, F 40%", "motion": "stretches Mn–F"}, {"frequency_cm-1": 270, "symmetry": "Ag", "relative_intensity": null, "raman_active": true, "kinetic_energy": "F 96%", "motion": "stretches Sn–F"}, {"frequency_cm-1": 280, "symmetry": "Au", "relative_intensity": 42, "raman_active": false, "kinetic_energy": "F 81%", "motion": "stretches Sn–F and Mn–F"}, {"frequency_cm-1": 295, "symmetry": "Ag", "relative_intensity": null, "raman_active": true, "kinetic_energy": "F 100%", "motion": "stretches Mn–F"}, {"frequency_cm-1": 306, "symmetry": "Au", "relative_intensity": 8, "raman_active": false, "kinetic_energy": "F 79%, Mn 19%", "motion": "stretches Mn–F"}, {"frequency_cm-1": 309, "symmetry": "Au", "relative_intensity": 36, "raman_active": false, "kinetic_energy": "Mn 54%, F 45%", "motion": "stretches Mn–F"}, {"frequency_cm-1": 336, "symmetry": "Ag", "relative_intensity": null, "raman_active": true, "kinetic_energy": "F 97%", "motion": "stretches Mn–F and Sn–F"}, {"frequency_cm-1": 357, "symmetry": "Au", "relative_intensity": 23, "raman_active": false, "kinetic_energy": "F 86%", "motion": "stretches Mn–F"}, {"frequency_cm-1": 380, "symmetry": "Au", "relative_intensity": 100, "raman_active": false, "kinetic_energy": "F 89%", "motion": "stretches Sn–F"}, {"frequency_cm-1": 412, "symmetry": "Ag", "relative_intensity": null, "raman_active": true, "kinetic_energy": "F 95%", "motion": "stretches Sn–F and Mn–F"}, {"frequency_cm-1": 413, "symmetry": "Au", "relative_intensity": 35, "raman_active": false, "kinetic_energy": "F 81%, Mn 19%", "motion": "stretches Mn–F"}, {"frequency_cm-1": 452, "symmetry": "Ag", "relative_intensity": null, "raman_active": true, "kinetic_energy": "F 100%", "motion": "stretches Mn–F"}]}, "ground_state": {"method": "r²SCAN+U", "program": "dft", "energy_above_hull_meV_per_atom": 18, "magnetic_order": "antiferromagnetic"}, "notes_on_the_results": {"notes": ["The Born charges, as means over directions and each element's atoms, are 2.50 for Mn, 3.06 for Sn and −1.39 for F. A line's dipole needn't follow from the mean Born charges, since their principal values run from 1.97 to 2.96 for Mn and from −2.23 to −0.59 for F.", "The polar mode at 33 cm⁻¹ is so soft that a small error in the forces would move it far."]}, "run_times": {"this_property": ["r²SCAN+U finite-difference Γ-point phonons with their ground state (24 atoms, 32 k-points, spin-polarised): 7.2 min on 16 vCPUs (AMD EPYC).", "r²SCAN+U single point with Berry-phase polarisation, 24 runs (24 atoms, 40 k-points, spin-polarised): 11 to 36 s each on 16 vCPUs (AMD EPYC), summing to 9.2 min.", "r²SCAN+U single point with Berry-phase polarisation, 13 runs (24 atoms, 40 k-points, spin-polarised): 29 to 90 s each on 4 vCPUs, summing to 13 min.", "HSE06 single point (24 atoms, 9 k-points, spin-polarised): 24 s on 16 vCPUs (AMD EPYC).", "HSE06 DFPT permittivity and Born charges with their ground state (24 atoms, 9 k-points, further k-points of its own for the field's response, spin-polarised): 4.6 min on 32 vCPUs (AMD EPYC).", "Together these used 7.8 vCPU-hours."]}}